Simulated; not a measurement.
{"material": "amorphous Ge₄₉As₁₁Te₄₀", "family": "selector and phase-change alloys", "design": {"base": "Ge", "second": "Te", "second_percent": 40, "third": "As", "third_percent": 11, "fourth": null, "fourth_percent": 0}, "nominal_atomic_percent": {"As": 11.0, "Ge": 49.0, "Te": 40.0}, "method": "One cell of this glass, which learned potentials quenched from the melt and DFT then relaxed. One cell's values scatter about the glass's. The melts were cooled under a load, which was chosen to bring six trial glasses near their measured densities. So fast a quench leaves more disorder than a real glass has, and the composition may really crystallise or unmix. The cells were relaxed in r²SCAN+rVV10 at one k-point, without spin, first by VASP and then more tightly by our DFT code, which moved this cell's atoms by up to 0.14 Å. The density, the neighbours, the spectrum and HSE06's levels are our DFT code's, of the cells as it left them. The moduli, the formation energy and any dielectric constant are VASP's, of the cells as VASP had left them. A cell counts as relaxed if no force is over 0.15 eV/Å. A learned potential proposes how the ions follow a strain or a field, and directions in which it slides are pinned. That can leave one cell's modulus a fifth too high. The moduli are Voigt's averages, an upper bound. Neighbours are counted within 0.4 Å of the sum of their covalent radii but not across four-membered rings, and their means are over the atoms. The mean bond length averages each kind of bond's median. The formation energy is from the elements' crystals and molecules, whose runs had their own cutoff and k-meshes, with no correction. The electrons' responses are plain r²SCAN's. The spectrum is our DFT code's, of independent electrons on a 2×2×2 mesh, with the empty bands raised by HSE06's shift. Tauc's line is fitted where α is 100,000 to 400,000 per cm. The index is at 1550 nm, from that spectrum alone. The index leaves out the defects' absorption, below the Tauc gap or under 0.25 eV in r²SCAN. A nearly gapless cell's index can be a fifth from the others'. In plain r²SCAN this cell's gap is 0.26 eV at Γ, but 0.09 eV on the spectrum's mesh, so a gap at Γ overstates its band gap.", "check_against_measurements": {"summary": "Against measurements on chalcogenide films and glasses, this method's mean error, and its root-mean-square error in a change, were: density 3% low and 4% (32 cases, and 1 with no value); Young's modulus 14% low and 20% (32 cases); index 7% high and 11% (18 cases); dielectric constant κ 4% high and 24% (8 cases, and 2 with no value); Tauc gap 22% low and 29% (27 cases). Over amorphous materials of all sorts, they were 1% high and 2% for 50 bond lengths, and 1% high and 13% for 53 coordination numbers. Between like materials the Tauc gap did no better than predicting no change. There were too few cases to judge dielectric constant κ. No formation energy or thermal conductivity was compared. The check didn't have our DFT code's relaxation, spectra and levels, so the errors with those are untested.", "properties": {"density": {"bar": "met", "least_change_taken_as_resolved": "10%"}, "Young's modulus": {"bar": "missed, with an error in a change of 20%, against a bar of 13% and 44% for predicting no change", "least_change_taken_as_resolved": "22%"}, "refractive index": {"bar": "missed, with an error in a change of 11%, against a bar of 3.5% and 22% for predicting no change", "least_change_taken_as_resolved": "13%"}, "mean bond length": {"bar": "missed, with an error in a change of 2.7% among films, against a bar of 2% and 22% for predicting no change", "least_change_taken_as_resolved": "4%"}, "mean coordination number": {"bar": "missed, with an error in a change of 13% (15% among films), against a bar of 10% and 69% for predicting no change", "least_change_taken_as_resolved": "17%"}}, "failed": {"Tauc gap, between like materials": "an error in a change of 29%, against a bar of 9% and 24% for predicting no change"}}, "atoms_in_the_cell": {"As": 10, "Ge": 48, "Te": 39}, "density_g_per_cm3": 5.513, "youngs_modulus_gpa": null, "mean_coordination": 3.113, "mean_bond_length_angstrom": 2.635, "formation_energy_ev_per_atom": 0.077, "refractive_index": 4.792, "bulk_modulus_gpa": null, "shear_modulus_gpa": null, "hse06_gap_between_levels_at_gamma_ev": 0.426, "failures": ["It gave no response to a field. As VASP had left it, its gap in r²SCAN is under 0.25 eV, which is too narrow for a finite field."], "structure_from_the_learned_potential": {"cubic_cell_side_angstrom": 14.076, "positions_angstrom": {"As": [[3.912, 10.183, 9.68], [2.804, 2.955, 13.618], [2.172, 11.732, 10.546], [2.991, 10.004, 4.616], [0.97, 8.711, 11.976], [4.357, 4.437, 8.581], [1.016, 5.121, 10.593], [0.336, 4.561, 7.39], [0.938, 6.42, 3.922], [2.569, 12.913, 0.174]], "Ge": [[0.081, 3.582, 2.361], [8.478, 2.399, 12.995], [3.83, 12.418, 12.234], [2.361, 3.184, 7.713], [10.606, 4.085, 7.327], [5.796, 4.987, 4.759], [3.013, 10.586, 7.042], [0.94, 8.881, 3.714], [10.282, 9.115, 7.67], [9.78, 6.868, 4.307], [2.975, 11.479, 2.491], [13.282, 10.425, 4.748], [10.572, 0.061, 10.894], [6.319, 13.331, 5.277], [0.824, 6.395, 12.636], [1.744, 1.734, 9.617], [13.237, 11.649, 8.879], [11.751, 0.658, 6.358], [8.022, 6.296, 12.21], [3.08, 1.688, 5.691], [10.482, 2.191, 2.407], [7.154, 4.232, 1.735], [5.53, 13.097, 1.056], [2.354, 8.27, 10.019], [5.246, 9.092, 4.653], [13.012, 2.964, 5.907], [11.054, 8.773, 13.616], [2.558, 5.407, 0.098], [1.775, 6.173, 6.218], [4.235, 5.82, 6.549], [11.414, 9.835, 3.132], [1.35, 2.988, 11.691], [0.149, 11.373, 0.497], [8.915, 7.231, 8.794], [3.281, 5.958, 10.219], [8.461, 0.202, 4.221], [13.217, 2.873, 12.715], [10.946, 10.225, 11.475], [10.27, 3.872, 9.818], [9.021, 13.289, 9.059], [2.657, 13.602, 9.066], [11.772, 2.198, 10.848], [2.943, 5.788, 2.612], [6.848, 11.031, 3.749], [7.459, 10.99, 12.807], [2.094, 1.083, 1.2], [4.902, 3.131, 12.158], [5.064, 13.764, 8.72]], "Te": [[6.225, 2.142, 0.237], [8.122, 12.932, 2.002], [10.46, 6.313, 10.84], [5.298, 7.029, 2.967], [0.254, 12.345, 3.023], [1.467, 9.062, 1.141], [6.7, 7.491, 10.153], [5.337, 8.097, 7.11], [9.54, 4.317, 0.335], [8.629, 10.808, 10.327], [4.357, 13.812, 3.452], [8.374, 8.567, 13.832], [11.102, 13.857, 3.91], [3.948, 3.479, 3.458], [4.893, 9.975, 12.308], [8.257, 5.329, 7.137], [11.855, 4.147, 3.702], [4.681, 5.93, 12.607], [5.78, 1.52, 7.017], [1.088, 8.355, 7.619], [9.068, 9.657, 4.477], [5.858, 13.867, 11.226], [10.986, 12.232, 7.469], [0.612, 1.696, 4.282], [9.605, 0.099, 13.298], [1.761, 13.131, 6.707], [8.173, 2.841, 3.856], [9.472, 1.656, 7.2], [7.852, 3.091, 10.558], [11.31, 11.131, 0.852], [5.864, 11.673, 7.332], [12.519, 12.437, 11.435], [11.726, 7.505, 6.071], [12.309, 9.096, 9.513], [13.341, 1.286, 8.967], [5.458, 10.374, 1.524], [13.355, 1.356, 0.755], [11.567, 7.408, 2.228], [12.765, 5.28, 13.676]]}}, "structure_relaxed_by_dft": {"cubic_cell_side_angstrom": 14.052, "positions_angstrom": {"As": [[3.853, 10.181, 9.564], [2.805, 3.015, 13.559], [2.198, 11.801, 10.466], [2.84, 10.321, 4.678], [0.9, 8.788, 12.051], [4.337, 4.528, 8.577], [0.981, 5.185, 10.591], [0.294, 4.484, 7.322], [0.971, 6.397, 3.81], [2.348, 12.918, 0.078]], "Ge": [[0.108, 3.792, 2.152], [8.518, 2.342, 12.929], [3.809, 12.266, 12.261], [2.368, 3.213, 7.797], [10.57, 4.066, 7.175], [5.901, 5.12, 4.565], [3.098, 9.838, 7.126], [0.924, 8.896, 3.817], [10.339, 8.982, 7.865], [9.652, 6.79, 4.274], [2.842, 11.453, 2.167], [13.246, 10.45, 4.882], [10.529, 14.022, 10.823], [6.272, 13.298, 5.282], [0.76, 6.441, 12.637], [1.818, 1.746, 9.691], [13.168, 11.514, 8.738], [12.028, 0.488, 6.31], [7.95, 6.147, 12.153], [3.156, 1.777, 5.851], [10.467, 2.09, 2.324], [7.24, 4.389, 1.753], [5.613, 13.277, 1.107], [2.312, 8.323, 10.109], [5.084, 9.301, 4.536], [13.106, 2.867, 5.736], [11.087, 8.64, 13.694], [2.498, 5.451, 0.098], [1.771, 6.024, 6.101], [4.24, 5.761, 6.434], [11.315, 9.847, 3.28], [1.289, 3.047, 11.687], [13.903, 11.586, 0.618], [8.775, 7.133, 8.786], [3.242, 6.032, 10.222], [8.497, 0.275, 4.338], [13.107, 2.873, 12.644], [10.957, 10.181, 11.572], [10.308, 3.799, 9.67], [8.883, 13.123, 9.08], [2.847, 13.666, 9.057], [11.753, 2.103, 10.731], [3.014, 5.83, 2.53], [6.855, 11.086, 3.767], [7.474, 10.776, 12.946], [2.12, 1.15, 1.198], [4.9, 3.197, 12.09], [5.28, 13.765, 8.863]], "Te": [[6.253, 2.34, 0.262], [8.129, 13.146, 2.045], [10.375, 6.257, 10.779], [5.264, 7.239, 2.875], [0.207, 12.382, 3.216], [1.125, 9.194, 1.128], [6.617, 7.459, 10.158], [5.268, 8.134, 6.953], [9.577, 4.294, 0.297], [8.631, 10.65, 10.374], [4.318, 13.779, 3.468], [8.372, 8.317, 13.841], [11.124, 13.802, 3.834], [4.14, 3.565, 3.156], [4.916, 9.841, 12.352], [8.137, 5.22, 7.156], [11.857, 4.073, 3.603], [4.646, 5.973, 12.607], [5.764, 1.542, 7.047], [1.056, 8.189, 7.533], [8.929, 9.55, 4.603], [5.766, 13.887, 11.525], [10.786, 11.93, 7.423], [0.888, 1.939, 4.063], [9.607, 0.022, 13.263], [1.928, 13.498, 6.683], [8.193, 2.892, 3.887], [9.677, 1.457, 7.139], [7.916, 2.912, 10.436], [11.069, 11.022, 0.913], [6.016, 11.696, 7.363], [12.542, 12.361, 11.299], [11.538, 7.265, 6.249], [12.38, 8.961, 9.616], [13.437, 1.172, 8.946], [5.618, 10.539, 1.467], [13.327, 1.441, 0.766], [11.595, 7.403, 2.43], [12.639, 5.319, 13.593]]}}, "structure_as_vasp_had_left_it": {"cubic_cell_side_angstrom": 14.067, "positions_angstrom": {"As": [[3.894, 10.184, 9.66], [2.791, 3.03, 13.571], [2.208, 11.824, 10.486], [2.868, 10.24, 4.682], [0.883, 8.799, 12.068], [4.33, 4.529, 8.603], [0.958, 5.197, 10.604], [0.289, 4.512, 7.35], [0.971, 6.371, 3.823], [2.457, 12.959, 0.173]], "Ge": [[0.079, 3.797, 2.14], [8.511, 2.326, 12.929], [3.804, 12.309, 12.288], [2.356, 3.219, 7.811], [10.549, 4.103, 7.169], [5.901, 5.087, 4.602], [3.173, 9.913, 7.16], [0.917, 8.87, 3.804], [10.335, 8.993, 7.827], [9.683, 6.78, 4.245], [2.896, 11.473, 2.303], [13.277, 10.448, 4.888], [10.539, 14.035, 10.824], [6.278, 13.298, 5.259], [0.749, 6.453, 12.66], [1.819, 1.741, 9.703], [13.207, 11.521, 8.748], [11.997, 0.517, 6.333], [7.948, 6.158, 12.19], [3.122, 1.783, 5.853], [10.463, 2.085, 2.317], [7.223, 4.371, 1.738], [5.61, 13.271, 1.095], [2.3, 8.339, 10.118], [5.138, 9.271, 4.55], [13.098, 2.905, 5.752], [11.121, 8.665, 13.69], [2.491, 5.464, 0.106], [1.77, 6.055, 6.13], [4.239, 5.77, 6.461], [11.358, 9.875, 3.261], [1.27, 3.051, 11.697], [14.011, 11.605, 0.627], [8.772, 7.161, 8.8], [3.224, 6.042, 10.237], [8.518, 0.274, 4.342], [13.095, 2.881, 12.652], [10.969, 10.175, 11.55], [10.309, 3.816, 9.669], [8.908, 13.157, 9.06], [2.878, 13.681, 9.062], [11.753, 2.11, 10.728], [3.025, 5.831, 2.542], [6.897, 11.094, 3.752], [7.488, 10.807, 12.942], [2.075, 1.189, 1.198], [4.884, 3.198, 12.088], [5.32, 13.791, 8.855]], "Te": [[6.239, 2.317, 0.242], [8.144, 13.148, 2.046], [10.37, 6.267, 10.801], [5.305, 7.209, 2.89], [0.245, 12.389, 3.238], [1.143, 9.181, 1.118], [6.601, 7.457, 10.189], [5.303, 8.134, 6.982], [9.579, 4.27, 0.288], [8.638, 10.676, 10.364], [4.304, 13.8, 3.457], [8.4, 8.351, 13.86], [11.156, 13.827, 3.844], [4.139, 3.555, 3.159], [4.903, 9.861, 12.381], [8.108, 5.224, 7.194], [11.839, 4.085, 3.597], [4.64, 5.979, 12.622], [5.74, 1.548, 7.001], [1.087, 8.26, 7.523], [8.973, 9.552, 4.583], [5.781, 13.892, 11.542], [10.847, 12.008, 7.413], [0.847, 1.939, 4.073], [9.598, 14.063, 13.26], [1.922, 13.501, 6.694], [8.171, 2.891, 3.886], [9.636, 1.479, 7.14], [7.911, 2.932, 10.44], [11.144, 11.061, 0.889], [6.022, 11.704, 7.349], [12.551, 12.366, 11.308], [11.536, 7.198, 6.276], [12.385, 8.963, 9.588], [13.449, 1.156, 8.955], [5.632, 10.533, 1.47], [13.282, 1.43, 0.751], [11.641, 7.417, 2.436], [12.642, 5.327, 13.624]]}}, "notes_on_the_results": {"why_null": "Values of youngs_modulus_gpa, bulk_modulus_gpa and shear_modulus_gpa that aren't known to be sound are left out."}, "run_times": ["melt and quench on a learned NEP in LAMMPS, and an anneal on PET-MAD-S 1.6, 6 runs (97 to 103 atoms): 912 to 1,251 s each on 4 vCPUs (AMD EPYC).", "r²SCAN+rVV10 relaxation in our DFT code, 6 runs (97 to 103 atoms): 60 to 146 s each on 8 vCPUs (AMD EPYC, Intel Xeon).", "r²SCAN optical spectrum and HSE06 levels in our DFT code, 6 runs (97 to 103 atoms): 138 to 270 s each on 16 vCPUs (AMD EPYC, Intel Xeon)."]}